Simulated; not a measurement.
{"property": "formation energy and charge levels of a defect in a 2D semiconductor or insulator", "host": "monolayer MoSSe (Janus 2H)", "formula": "MoSSe", "defect": "an adatom of Se on the S face", "symbol": "Se_ad", "series": ["Adatoms on the S face, in monolayer MoSSe, with what is put in changing", "Monolayers with Se as an adatom, with the host changing"], "method": "Plane-wave PAW DFT in our DFT code, on a free-standing monolayer that repeats only in its plane, with no symmetry and no vibrations. r²SCAN+rVV10 made 79 rough relaxations in a cell of 48 sites at one k-point, from different sites, remade bonds, random moves and net spins, and from the lowest neutral shapes among 120 relaxations in the learned potential PET-MAD and in another. r²SCAN+rVV10 relaxed the lowest few at each charge in the main cell of 108 sites at Γ, and HSE06, which has no dispersion here, relaxed the lowest few of those, and each charge's shape at the next. r²SCAN+rVV10 also tried HSE06's lowest. rev-vdW-DF2 relaxed only r²SCAN+rVV10's lowest, or failing that HSE06's. Each of these three functionals has its own lattice, which is held. Forces were brought under 0.025 eV/Å. The charges from −2 to +2 were tried. The screened hybrid is a single point on HSE06's structure. It is r²SCAN with a share of exact exchange that follows the sheet's calculated screening, from 6% at short range to 100% at long range. Spin–orbit coupling is only in the values that name it, which are single points with any moment along the normal. Each listed charge's lowest state in the main cell was tested by our DFT code's search for lower electronic states. A charged cell is corrected to a lone defect by our own form of the dielectric-slab correction (after Komsa and others, Phys. Rev. X 4, 031044), with r²SCAN+rVV10's static polarisabilities and the far atoms' potentials.", "lab_check_and_known_error": "This kind missed its lab check for levels, sites and ionisation energies, and passed it for the type of doping. The levels were measured by tunnelling in Mo and W dichalcogenides on substrates, while these sheets are free, and are themselves uncertain by 0.1 to 0.35 eV. With spin–orbit shifts added, HSE06's one-electron levels missed 21 measured depths by 0.30 eV on average (14% of the gap, against a mark of 10%), mostly by being shallower, and ordered 87% of clearly different pairs rightly. Its charge transition levels missed 12 by 0.29 eV (15%), the screened hybrid's by 0.27 (14%), and both ordered only 55% rightly. HSE06 had the measured type of doping in 24 of 26 cases, and the site, shape or spin in 10 of 14, some of them measured on thicker crystals, and two hosts' ionisation energies missed by 3% on average. Before doubtful measurements were set aside those were 25 of 29, 10 of 15 and, for three hosts, 6%. No formation energy was checked against a measurement. In r²SCAN+rVV10, and mostly in Mo and W dichalcogenides, a cell about twice as large moved formation energies and levels by 0.02 eV on average (under 1% of the mean energy or gap), though a shallow carrier's can move by 0.2. In that functional VASP repeated 49 formation energies to 0.02 eV on average (0.7% of their mean size), and 99 levels to under 0.01 eV (0.3% of the gap). In 59 cases from across this kind, a search with three times the starts found an HSE06 state that was over 0.1 eV lower (4% of a typical gap) at 10 of 195 charges, by up to 0.85 eV, though at none in a Mo or W dichalcogenide.", "definitions": "A defect counts as named while its guests stay near their sites and no other atom leaves its own by most of a bond. Other defects of the same atoms, such as swaps, weren't searched in full. Charge transition levels are thermodynamic, between the lowest shapes and spins found at each charge, and include the weakly screened energy of charging a sheet in vacuum. Of the band gaps, only the screened hybrid's and G₀W₀'s have that energy too, so a level just beyond another method's edge (a negative depth) can be inside a free sheet's gap. The screened hybrid's depths can be a few tenths of an eV too large, as its gap is mostly wider than G₀W₀'s and lacks spin–orbit coupling. A substrate or a dielectric would narrow the gap, and make donors and acceptors shallower. A carrier spreads over the cell if its mean weight on the outer half of the atoms is over 60% of that on all. A charge that is only such a carrier isn't counted, and a method that doesn't hold a charge has no value for its levels. A defect that is positive at mid-gap acts as a donor, and one that is negative as an acceptor, while a neutral one may still be a deep trap. There two charges are given where a level lies within 0.1 eV, and a neutral defect's spread carrier counts as given up. The screening length is 2π times the in-plane polarisability. One-electron levels are Kohn–Sham eigenvalues above that method's valence band, aligned by the far atoms with no charge correction. They're among the ten bands on either side of the last filled one, less those that spread over the cell. Without spin or spin–orbit coupling each holds two electrons. HSE06's solid reservoirs have r²SCAN+rVV10's cells, which are scaled to its own minimum unless they hold layers, chains or molecules. In a limit that is rich in one of the host's elements, the monolayer sets the other's, and no further compound is considered. A method in which the monolayer is unstable against its elements has no such limits. Heights count from the bent sheet, and nearest atoms are in Å from the defect's middle, with z along the normal. Moments are Hirshfeld's. A small v is a vacancy.", "notes": ["In HSE06 the level to the charge +2 lies well inside the valence band, and isn't listed.", "At the charge -1, r²SCAN+rVV10 didn't hold a further electron at the defect.", "At the charge -2, r²SCAN+rVV10 didn't hold a further electron at the defect.", "In the screened hybrid the charge +1 is stable over less than 0.15 eV, which is within the method's error."], "host_values": {"vacuum": "Energies count from the mean of the two faces' vacuum levels. In HSE06 that of the S face, at positive z, lies 0.78 eV above the Se face's.", "lattice_constants_Å": {"HSE06": [3.215], "r²SCAN+rVV10": [3.237], "rev-vdW-DF2": [3.236]}, "bonds_in_HSE06_Å": {"Mo–S": [2.4], "Mo–Se": [2.5]}, "band_gap_eV": {"HSE06": 2.1, "screened hybrid": 2.59, "r²SCAN+rVV10": 1.67, "rev-vdW-DF2": 1.61, "r²SCAN+rVV10 with spin–orbit coupling": 1.6, "G₀W₀ from r²SCAN, on HSE06's structure": 2.33}, "valence_band_from_the_vacuum_eV": {"HSE06": -6.07, "screened hybrid": -6.33, "r²SCAN+rVV10": -5.88, "rev-vdW-DF2": -5.86, "r²SCAN+rVV10 with spin–orbit coupling": -5.82}, "static_screening_length_in_r²SCAN+rVV10_Å": 46.3, "formation_energy_eV_per_formula_unit": {"HSE06": -2.58, "r²SCAN+rVV10": -2.38, "rev-vdW-DF2": -2.23}}, "formation_energy_when_neutral_eV": {"from solid Se (P3_121)": {"HSE06": 1.22, "r²SCAN+rVV10": 1.17, "rev-vdW-DF2": 1.17}}, "energy_released_as_the_free_neutral_atom_joins_the_sheet_eV": {"HSE06": 1.14, "r²SCAN+rVV10": 1.53, "rev-vdW-DF2": 1.65}, "charge_with_the_Fermi_level_at_mid_gap": {"HSE06": "0", "screened hybrid": "0", "r²SCAN+rVV10": "0", "rev-vdW-DF2": "0"}, "charges_stable_within_the_gap": {"HSE06": [0], "screened hybrid": [1, 0]}, "charge_transition_levels": [{"transition": "(+1/0)", "from_the_vacuum_eV": {"HSE06": -6.18, "screened hybrid": -6.2, "r²SCAN+rVV10": -6.13, "rev-vdW-DF2": -6.1, "r²SCAN+rVV10 with spin–orbit coupling": -6.07}, "above_the_valence_band_eV": {"HSE06": -0.11, "screened hybrid": 0.14, "r²SCAN+rVV10": -0.25, "rev-vdW-DF2": -0.24, "r²SCAN+rVV10 with spin–orbit coupling": -0.25}, "below_the_conduction_band_eV": {"HSE06": 2.21, "screened hybrid": 2.46, "r²SCAN+rVV10": 1.92, "rev-vdW-DF2": 1.85, "r²SCAN+rVV10 with spin–orbit coupling": 1.85}}], "agreement_of_the_methods": "HSE06, r²SCAN+rVV10 and rev-vdW-DF2 agree on the sign of the formation energy from the elements, and span 0.05 eV, or 4% of the largest. HSE06, screened hybrid, r²SCAN+rVV10 and rev-vdW-DF2 agree on its charge at mid-gap. From the vacuum, the 4 functionals' (+1/0) levels span 0.10 eV, or 5% of HSE06's gap.", "states": [{"charge": 1, "method": "HSE06", "net_spin_μB": 1, "structure": "One Se lies 2.08 Å beyond the sheet's outer plane of atoms, in line with a site of S along the normal, with 1 S at 2.13 Å.", "largest_moments_μB": ["Se 0.68", "Mo 0.13"], "Bader_charges_e": ["Se +0.25"], "one_electron_levels_in_the_gap_eV": {"HSE06": ["2.05: up, empty, 46% on Mo, 33% on Se, 22% on S", "0.35: down, empty, 65% on Se, 22% on Mo, 12% on S"], "r²SCAN+rVV10 with spin–orbit coupling": ["0.04: empty"]}, "charge_correction_eV": 0.81, "nearest_atoms": ["Se 0.00 0.00 3.70", "S 0.01 0.01 1.57", "S -1.59 -2.76 1.62", "S -3.21 0.05 1.62", "S 1.65 -2.76 1.62", "S 3.27 0.05 1.62", "S -1.59 2.86 1.62", "S 1.65 2.87 1.62"]}, {"charge": 0, "method": "HSE06", "net_spin_μB": 0, "structure": "One Se lies 2.06 Å beyond the sheet's outer plane of atoms, in line with a site of S along the normal, with 1 S at 2.09 Å.", "Bader_charges_e": ["Se -0.05"], "one_electron_levels_in_the_gap_eV": {"HSE06": ["0.19 (×2): filled, 62% on Se, 25% on Mo, 12% on S"], "r²SCAN+rVV10 with spin–orbit coupling": ["0.06 (×2): filled", "0.23 (×2): filled"]}, "nearest_atoms": ["Se 0.00 0.00 3.66", "S 0.00 0.00 1.56", "S 1.61 2.78 1.60", "S -1.61 2.78 1.60", "S -3.22 0.00 1.60", "S 3.22 0.00 1.60", "S -1.60 -2.79 1.60", "S 1.61 -2.79 1.60"]}], "lowest_neutral_shapes_of_the_search": [{"method": "r²SCAN+rVV10, roughly, in the small cell", "above_the_lowest_eV": 0.0, "net_spin_μB": 0, "structure": "One Se lies 2.06 Å beyond the sheet's outer plane of atoms, in line with a site of S along the normal, with 1 S at 2.09 Å."}, {"method": "r²SCAN+rVV10, roughly, in the small cell", "above_the_lowest_eV": 1.73, "net_spin_μB": 0, "structure": "One Se lies 1.17 Å beyond the sheet's outer plane of atoms, with 1 S at 2.13 Å and 1 Mo at 2.70 Å. Of the host's atoms, these have drawn apart: Mo–S from 2.41 to 3.40 Å."}, {"method": "r²SCAN+rVV10, roughly, in the small cell", "above_the_lowest_eV": 1.83, "net_spin_μB": 0, "structure": "One S lies 1.08 Å outwards and 1.23 Å sideways from a site of S, with 1 Se at 2.12 Å and 1 Mo at 2.56 Å. From it, that site's other neighbours are 2 Mo at 3.77 and 3.79 Å. One Se lies 0.56 Å outwards and 0.83 Å sideways from a site of S, with 1 S at 2.12 Å and 2 Mo at 2.62 Å."}], "run_times": ["r²SCAN+rVV10 single point in our DFT code (48 atoms): 18 s on 4 vCPUs (AMD EPYC).", "r²SCAN+rVV10 rough relaxations of the search, up to eight in turn, in our DFT code, 13 runs (49 atoms): 135 to 1,820 s each on 4 vCPUs (AMD EPYC, Intel Xeon).", "relaxations with a learned potential, and not DFT (49 atoms): 6 s on one shared H100.", "relaxations with the learned potential PET-MAD, and not DFT (49 atoms): 93 s on 16 vCPUs (AMD EPYC).", "r²SCAN+rVV10 single point in our DFT code, 5 runs (108 to 109 atoms): 32 to 133 s each on 16 vCPUs (AMD EPYC, Intel Xeon).", "r²SCAN+rVV10 relaxation in our DFT code, 7 runs (109 atoms): 100 to 359 s each on 16 vCPUs (AMD EPYC, Intel Xeon).", "HSE06 single point in our DFT code (108 atoms): 18 s on one H200.", "HSE06 relaxation in our DFT code, 2 runs (109 atoms): 11 to 24 s each on one H200.", "HSE06 relaxation in our DFT code (109 atoms): 16 s on one H100.", "HSE06 search for a lower electronic state in our DFT code (109 atoms): 250 s on one H100.", "r²SCAN+rVV10 search for a lower electronic state in our DFT code, 3 runs (109 atoms): 254 to 1,190 s each on 16 vCPUs (AMD EPYC, Intel Xeon).", "screened hybrid single point in our DFT code (108 atoms): 24 s on one H200.", "screened hybrid single point with a search for a lower electronic state in our DFT code (109 atoms): 71 s on one H100.", "rev-vdW-DF2 single point in our DFT code (108 atoms): 30 s on 16 vCPUs (AMD EPYC).", "rev-vdW-DF2 relaxation with a search for a lower electronic state in our DFT code, 3 runs (109 atoms): 51 to 124 s each on 16 vCPUs (AMD EPYC).", "r²SCAN+rVV10 spin–orbit single point in our DFT code (108 atoms): 14 s on one H200.", "r²SCAN+rVV10 spin–orbit single point with a search for a lower electronic state in our DFT code (109 atoms): 20 s on one H100.", "HSE06 search for a lower electronic state in our DFT code, 2 runs (109 atoms): 39 to 59 s each on one H200.", "screened hybrid single point with a search for a lower electronic state in our DFT code, 2 runs (109 atoms): 38 to 110 s each on one H200.", "r²SCAN+rVV10 spin–orbit single point with a search for a lower electronic state in our DFT code, 2 runs (109 atoms): 19 to 33 s each on one H200."]}